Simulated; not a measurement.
{"step": "Al(CH3CH(CH2)CH3)I2* → AlI2* + CH3CH(CH2)CH3*", "abbreviations": {"CH3CH(CH2)CH3": "isobutyl, C4H9"}, "face": "Al₃Ti(110)", "about": "Part of a network of reactions for the thermal atomic layer deposition of Al3Ti on itself. The slab was cut from the crystal at rev-vdW-DF2's lattice (a = 3.833, c = 8.610 Å), and is 8.1 Å thick, with its lowest 57% of atoms held and Al outermost. In rev-vdW-DF2 it had the lowest surface energy of 23 endings of 9 low-index faces that aren't polar, each in its smallest cell, at chemical potentials midway between those of the film's equilibria with its two neighbouring solids. In rev-vdW-DF2's tests of this slab with Cl, CO and an adatom, a finer k-mesh than the energies' moved an energy of adsorption by up to 0.03 eV (1.9%), a wider cell (where the site was the same) by 0.007 eV (0.5%), and more held layers by 0.07 eV (4.5%), where the percentages are of those energies' mean size.", "method": "Plane-wave PAW DFT in our DFT code. rev-vdW-DF2 made the structures and vibrations, from starts that learned potentials proposed, and r²SCAN+rVV10, optB88-vdW and RPBE are single points on those structures. optB88-vdW is close kin to rev-vdW-DF2, so their agreement shows little, and RPBE has no dispersion, so it binds large fragments too weakly. A star marks what is adsorbed. Each fragment is alone in its cell on a clean face, where a film that grows is crowded and rough. Energies are electronic, with no zero-point energy unless they say so. The slab is Al66Ti18, with its lowest 48 atoms held, in a cell of 1.40 nm² by 27.5 Å, with a dipole correction. Its k-mesh is 2×2 shifted for structures and 3×3 shifted for energies, which are extrapolated from a Gaussian smearing of 0.2 eV. Each energy had a search for lower electronic states. rev-vdW-DF2's also tested for a magnet, and the other methods have spin only where it found one. Wavenumbers are with the slab held still, so by the reduced mass the stretch of a bond to one of its atoms is too low, by up to about half where that atom is much the lighter. Reactants and products are each at their lowest found, and apart, from runs that aren't among those timed here. Free molecules and solids were relaxed in rev-vdW-DF2 too, in cells and meshes of their own, and each method has one cutoff for them and the slab. Atoms count as bonded within 1.22 times the sum of their covalent radii plus 0.1 Å, and hollows of different stacking aren't told apart.", "search": "The learned potential PET-MAD began 18 scans and 40 guesses with the bonds half made, and refined the lowest, which it also tried at 24 other places. Another learned potential climbed from 32 copies of the lowest tops. DFT tried 4 of the lowest paths, and a lower one may exist. Moves between sites and conformers are taken to be faster than the step. One calculator jumped between all these structures, which is the likely cause of any warning on its trajectory's energy.", "known_errors": ["Against 15 barriers of small molecules on Ru, Rh, Ir and NiAl, derived from measurements (three are those of functionals that match molecular beams, one of them RPBE), the mean absolute error was 0.41 eV (46% of the mean size) in rev-vdW-DF2, 0.50 (55%) in r²SCAN+rVV10, 0.35 (39%) in optB88-vdW and 0.16 (18%) in RPBE. On average rev-vdW-DF2 put the 7 from the gas 0.56 eV (77%) too low, the 5 splittings on the surface 0.29 eV (31%) too low and the 3 recombinations 0.28 eV (22%) too high. In rev-vdW-DF2, 29 differences between them of over 0.2 eV (0.87 on average) were 58% off, and 86% had the right sign. So rev-vdW-DF2 missed our pass mark (0.2 eV and 25%, with differences under 50% off and 85% right in sign). RPBE met it. Trends between faces are barely tested. No measured case had a halogen, a precursor or a large ligand, or was on Mo or a silicide.", "In all 26 whole reactions that were checked against tabulated enthalpies (of metal halides, carbonyls and RuO₄), all four methods put the way from the gaseous precursor to the film too far uphill, by a mean 1.6 to 1.9 eV a molecule (47% to 57% of the mean size). Their spread doesn't show this error, and how it's shared among the steps is unknown.", "A random 162 steps were searched again on PET-MAD alone, about three times as hard and from another seed. In rev-vdW-DF2 its top was over 0.1 eV lower (about 14% of a typical barrier) in 24, and that much higher in 11. Only 10 of the lower ones were converged saddles that lead to the products, and those were at most 0.5 eV lower.", "As a test of the program alone, VASP made r²SCAN+rVV10 single points on the same structures for 1099 steps of smaller fragments without spin. Its barriers differed from our DFT code's by a mean 0.004 eV (0.6% of their mean size), and by at most 0.03."], "outcome": "The top is a saddle that was converged on DFT's forces, with a negative curvature along its mode. DFT relaxations from its two sides gave the structures before and after it. Those could stop at 0.05 eV/Å, so either may be a shelf and no true minimum.", "top_above_the_reactants_eV": {"rev-vdW-DF2": 0.41, "r²SCAN+rVV10": 0.39, "optB88-vdW": 0.45, "RPBE": 0.45, "range": "0.06 eV, 14% of their mean size (0.06 eV without RPBE)"}, "top_above_the_free_molecule_eV": {"rev-vdW-DF2": -1.74, "r²SCAN+rVV10": -1.81, "optB88-vdW": -1.71, "RPBE": -0.39, "range": "1.42 eV, 101% of their mean size (0.10 eV without RPBE)", "signs": "agree"}, "reaction_energy_eV": {"rev-vdW-DF2": 0.23, "r²SCAN+rVV10": 0.26, "optB88-vdW": 0.25, "RPBE": 0.0, "range": "0.26 eV, 141% of their mean size (0.03 eV without RPBE)", "signs": "too near zero to tell"}, "rates": {"about": "By transition-state theory, at kT/h over the highest in free energy of the top and the two sides, with no tunnelling, diffusion or count of equivalent paths. Where two fragments meet, a constant is per site, and is to be multiplied by both coverages. The adsorbate's atoms vibrate harmonically on a rigid slab, with imaginary modes and those under 50 cm⁻¹ raised to that, which understates the entropy of what is loosely bound.", "°C": [200, 300, 400], "forward": {"rev-vdW-DF2_zero_point_change_to_the_top_eV": -0.03, "rev-vdW-DF2_prefactor_over_the_top_at_300_°C_per_s": "1.5e+12", "log10_rate_constant_per_s": {"rev-vdW-DF2": [8.1, 8.8, 9.3], "r²SCAN+rVV10": [8.3, 9.0, 9.5], "optB88-vdW": [7.6, 8.4, 9.0], "RPBE": [7.7, 8.5, 9.0], "range": [0.7, 0.6, 0.5], "range_without_RPBE": [0.7, 0.6, 0.5]}}, "backward": {"rev-vdW-DF2_zero_point_change_to_the_top_eV": -0.02, "rev-vdW-DF2_prefactor_over_the_top_at_300_°C_per_s": "8.2e+11", "log10_rate_constant_per_s": {"rev-vdW-DF2": [10.2, 10.5, 10.7], "r²SCAN+rVV10": [10.7, 10.9, 11.1], "optB88-vdW": [9.9, 10.3, 10.5], "RPBE": [7.3, 8.1, 8.7], "range": [3.4, 2.8, 2.4], "range_without_RPBE": [0.8, 0.6, 0.6]}}, "from_the_gas": {"about": "Of an ideal gas that is trapped at every collision, and then either leaves or takes this step, on 15 sites a nm².", "collisions_per_site_and_s_at_10_Pa": [4400.0, 4000.0, 3700.0], "log10_chance_per_collision": {"rev-vdW-DF2": [0.0, 0.0, 0.0], "r²SCAN+rVV10": [0.0, 0.0, 0.0], "optB88-vdW": [0.0, 0.0, 0.0], "RPBE": [-2.2, -2.8, -3.2], "range": [2.2, 2.8, 3.2], "range_without_RPBE": [0.0, 0.0, 0.0]}}}, "in_rev-vdW-DF2": {"apart": {"Al(CH3CH(CH2)CH3)I2*": "Al to 4 Al and 1 Ti; I to 1 Al (×2)", "AlI2*": "Al to 4 Al and 1 Ti; I to 1 Al (×2)", "CH3CH(CH2)CH3*": "C to 1 Al"}, "along_the_path": {"before": {"eV_against_the_top_on_the_structures_mesh": -0.4, "parting_Al1–C2_Å": 2.0, "bonded": "Al to 4 Al and 1 Ti; I to 1 Al (×2)"}, "top": {"eV_against_the_top_on_the_structures_mesh": 0.0, "parting_Al1–C2_Å": 2.2, "bonded": "Al to 3 Al and 1 Ti; C to 1 Al; I to 1 Al (×2)"}, "after": {"eV_against_the_top_on_the_structures_mesh": -0.19, "parting_Al1–C2_Å": 3.4, "bonded": "Al to 4 Al and 1 Ti; C to 1 Al; I to 1 Al (×2)"}}, "at_the_top": {"bonds_to_the_slab_Å": {"Al1–Al(s)": [2.61, 2.9, 2.95], "Al1–Ti(s)": [2.7], "C2–Al(s)": [2.38], "I15–Al(s)": [2.92], "I16–Al(s)": [2.91]}, "own_bonds_Å": {"Al1–C2": 2.2, "C2–C5": 1.54, "C5–C7": 1.53, "C5–C11": 1.52, "Al1–I15": 2.74, "Al1–I16": 2.81}, "bader_charge_e": -1.2, "bader_charges_e": {"Al1": 1.02, "C2": -0.8, "C5": 0.08, "C7": 0.02, "C11": 0.02, "I15": -0.7, "I16": -0.69}, "work_function_eV": {"clean": 4.3, "with_it": 4.33}, "d_band_centre_of_the_bonded_atoms_when_clean_eV": 1.23, "largest_move_of_a_slab_atom_Å": 0.13, "wavenumbers_cm-1": "28i 24 36 50 52 60 77 85 94 115 157 166 204 244 251 282 297 353 392 507 510 800 890 929 946 976 1055 1147 1166 1178 1263 1273 1342 1348 1368 1422 1432 1443 1448 2683 2856 2873 2923 2929 2987 2993 3000 3002", "structure_Å": "Al1 0.00 0.00 1.40; C2 1.22 1.51 2.44; H3 0.81 2.54 2.44; H4 0.66 1.07 3.29; C5 2.70 1.56 2.90; H6 3.30 2.03 2.08; C7 2.85 2.49 4.10; H8 3.91 2.58 4.40; H9 2.29 2.10 4.96; H10 2.48 3.50 3.88; C11 3.31 0.19 3.17; H12 3.24 -0.47 2.29; H13 2.79 -0.31 4.01; H14 4.37 0.29 3.43; I15 0.43 -2.26 2.90; I16 -2.23 1.05 2.75; Ti(s) -0.29 -0.22 -1.28; Al(s) 1.13 1.97 0.11; Al(s) 1.09 -2.39 0.06; Al(s) -1.68 1.93 0.03"}}, "notes": ["No barrier was sought between the gas and its adsorbed state."], "run_times": ["a search for a fragment's poses with the learned potential PET-MAD (100 atoms): 805 s on 16 vCPUs (AMD EPYC).", "a search for a step's saddles with the learned potential PET-MAD (100 atoms): 1,739 s on 16 vCPUs (AMD EPYC).", "rev-vdW-DF2 search for a saddle and its ends in our DFT code, with the learned potential PET-MAD choosing the steps, 2 runs (100 atoms): 399 to 902 s each on 16 vCPUs (AMD EPYC, Intel Xeon).", "rev-vdW-DF2 relaxation of a slab in our DFT code (84 atoms): 22 s on 16 vCPUs (AMD EPYC).", "rev-vdW-DF2 single point on a slab in our DFT code, with a search for lower electronic states, 3 runs (84 to 100 atoms): 15 to 292 s each on 16 vCPUs (AMD EPYC).", "r²SCAN+rVV10 single point on a slab in our DFT code, with a search for lower electronic states, 2 runs (84 to 100 atoms): 85 to 211 s each on 16 vCPUs (AMD EPYC, Intel Xeon).", "optB88-vdW single point on a slab in our DFT code, with a search for lower electronic states, 2 runs (84 to 100 atoms): 29 to 59 s each on 16 vCPUs (AMD EPYC).", "RPBE single point on a slab in our DFT code, with a search for lower electronic states, 2 runs (84 to 100 atoms): 21 to 82 s each on 16 vCPUs (AMD EPYC, Intel Xeon).", "searches for saddles and their ends with a learned potential, and not DFT (100 atoms): 22 s on one shared H100.", "rev-vdW-DF2 force constants of an adsorbate by finite differences in our DFT code, 3 runs (100 atoms): 449 to 1,348 s each on 16 vCPUs (AMD EPYC, Intel Xeon)."]}